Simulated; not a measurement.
{"series": "Ions by the loss of Cl from M(vinyl)Cl2, in the gas", "what_changes": "the central atom, M", "about": "These values are gathered from the members' own records, and the series may have further members that aren't given here. A pair of members is compared in the methods that have both. The methods disagree on it if two put it in opposite orders, each by more than any stated margin, and it's otherwise too close to tell if one is within that margin. Signs are counted likewise. A percentage is null where the mean size is within the margin. Agreement between methods doesn't show that they're right.", "quantities": [{"quantity": "the threshold at 0 K of dissociative attachment, with the electron on what is lost, in eV", "methods_and_checks": ["A threshold is the least energy that an electron has to bring for the parts at rest, with no barrier or resonance calculated, and a negative one means that the step gives out energy. Single points in PySCF, in a triple-zeta basis with diffuse functions (quadruple zeta for CCSD(T)), on ωB97X-D3(BJ) structures, with a shared spin–orbit shift and, unless the value is vertical, zero-point energy. A member may never have been made. Each ion has the lowest form that any start reached. Other isomers weren't searched for, and may lie lower. Thresholds of attachment aren't checked against measurements."], "members": [{"member": "e⁻ + Sc(vinyl)Cl2 → Sc(vinyl)Cl + Cl⁻", "note": "Sc(vinyl)Cl2 has 1 further Sc–C contact at a bonding distance (2.43 Å) and 1 further Sc–H contact at a bonding distance (2.16 Å). Sc(vinyl)Cl has 1 further Sc–C contact at a bonding distance (2.47 Å) and 1 further Sc–H contact at a bonding distance (2.19 Å).", "ωB97M-V": 1.64, "PBE0-D3(BJ)": 1.69, "r²SCAN-D4": 1.77, "B2GP-PLYP-D3(BJ)": 1.79, "CCSD(T)": 1.85}, {"member": "e⁻ + Y(vinyl)Cl2 → Y(vinyl)Cl + Cl⁻", "note": "Y(vinyl)Cl2 has 1 further Y–C contact at a bonding distance (2.60 Å) and 1 further Y–H contact at a bonding distance (2.30 Å). Y(vinyl)Cl has 1 further Y–C contact at a bonding distance (2.64 Å) and 1 further Y–H contact at a bonding distance (2.36 Å).", "ωB97M-V": 1.83, "PBE0-D3(BJ)": 1.78, "r²SCAN-D4": 1.81, "B2GP-PLYP-D3(BJ)": 1.85, "CCSD(T)": 1.84}, {"member": "e⁻ + La(vinyl)Cl2 → La(vinyl)Cl + Cl⁻", "note": "La(vinyl)Cl2 has 1 further La–C contact at a bonding distance (2.80 Å) and 1 further La–H contact at a bonding distance (2.48 Å). La(vinyl)Cl has 1 further La–C contact at a bonding distance (2.83 Å) and 1 further La–H contact at a bonding distance (2.54 Å).", "ωB97M-V": 1.85, "PBE0-D3(BJ)": 1.78, "r²SCAN-D4": 1.75, "B2GP-PLYP-D3(BJ)": 1.84, "CCSD(T)": 1.78}, {"member": "e⁻ + B(vinyl)Cl2 → B(vinyl)Cl + Cl⁻", "ωB97M-V": 1.72, "PBE0-D3(BJ)": 1.62, "r²SCAN-D4": 1.51, "B2GP-PLYP-D3(BJ)": 1.63, "CCSD(T)": 1.66}, {"member": "e⁻ + Al(vinyl)Cl2 → Al(vinyl)Cl + Cl⁻", "ωB97M-V": 1.62, "PBE0-D3(BJ)": 1.47, "r²SCAN-D4": 1.47, "B2GP-PLYP-D3(BJ)": 1.56, "CCSD(T)": 1.61}, {"member": "e⁻ + Si(vinyl)Cl2 → Si(vinyl)Cl + Cl⁻", "ωB97M-V": -0.47, "PBE0-D3(BJ)": -0.12, "r²SCAN-D4": -0.02, "B2GP-PLYP-D3(BJ)": -0.28, "CCSD(T)": -0.35}, {"member": "e⁻ + Sb(vinyl)Cl2 → Sb(vinyl)Cl + Cl⁻", "ωB97M-V": -0.24, "PBE0-D3(BJ)": -0.19, "r²SCAN-D4": -0.25, "B2GP-PLYP-D3(BJ)": -0.17, "CCSD(T)": -0.18}], "agreement": {"margin": 0.05, "all methods": {"on_each_member's_sign": {"agree": 6, "disagree": 0, "too_close_to_tell": 1}, "on_each_pair's_order": {"agree": 14, "disagree": 3, "too_close_to_tell": 4}}, "PBE0-D3(BJ) against ωB97M-V": {"on_each_member's_sign": {"agree": 7, "disagree": 0}, "on_each_pair's_order": {"agree": 17, "disagree": 2, "too_close_to_tell": 2}, "mean_difference": 0.0114, "mean_absolute_difference_as_percent_of_the_mean_size": 8.8, "mean_absolute_difference_in_changes_between_members_as_percent_of_their_mean_size": 17.1}, "r²SCAN-D4 against ωB97M-V": {"on_each_member's_sign": {"agree": 6, "disagree": 0, "too_close_to_tell": 1}, "on_each_pair's_order": {"agree": 14, "disagree": 2, "too_close_to_tell": 5}, "mean_difference": 0.0129, "mean_absolute_difference_as_percent_of_the_mean_size": 11.4, "mean_absolute_difference_in_changes_between_members_as_percent_of_their_mean_size": 23.5}, "B2GP-PLYP-D3(BJ) against ωB97M-V": {"on_each_member's_sign": {"agree": 7, "disagree": 0}, "on_each_pair's_order": {"agree": 17, "disagree": 1, "too_close_to_tell": 3}, "mean_difference": 0.0386, "mean_absolute_difference_as_percent_of_the_mean_size": 6.3, "mean_absolute_difference_in_changes_between_members_as_percent_of_their_mean_size": 12.0}, "CCSD(T) against ωB97M-V": {"on_each_member's_sign": {"agree": 7, "disagree": 0}, "on_each_pair's_order": {"agree": 15, "disagree": 2, "too_close_to_tell": 4}, "mean_difference": 0.0371, "mean_absolute_difference_as_percent_of_the_mean_size": 5.8, "mean_absolute_difference_in_changes_between_members_as_percent_of_their_mean_size": 11.3}}}, {"quantity": "the threshold at 0 K of dissociative ionisation, in eV", "methods_and_checks": ["A threshold is the least energy that an electron has to bring for the parts at rest, with no barrier or resonance calculated, and a negative one means that the step gives out energy. Single points in PySCF, in a triple-zeta basis with diffuse functions (quadruple zeta for CCSD(T)), on ωB97X-D3(BJ) structures, with a shared spin–orbit shift and, unless the value is vertical, zero-point energy. A member may never have been made. Each ion has the lowest form that any start reached. Other isomers weren't searched for, and may lie lower. The check that follows covers only the members that are marked as within it. On 16 measured thresholds of dissociative ionisation (of halomethanes, three hydrides and three carbonyls), ωB97M-V is off by a mean of 0.25 eV (2.1%), which passes the limit of 3% that was set beforehand, as do its trends."], "members": [{"member": "e⁻ + Sc(vinyl)Cl2 → Sc(vinyl)Cl⁺ + Cl + 2 e⁻", "note": "Sc(vinyl)Cl2 has 1 further Sc–C contact at a bonding distance (2.43 Å) and 1 further Sc–H contact at a bonding distance (2.16 Å).", "ωB97M-V": 11.58, "PBE0-D3(BJ)": 11.52, "r²SCAN-D4": 11.55, "B2GP-PLYP-D3(BJ)": 11.64, "CCSD(T)": 11.71}, {"member": "e⁻ + Y(vinyl)Cl2 → Y(vinyl)Cl⁺ + Cl + 2 e⁻", "note": "Y(vinyl)Cl2 has 1 further Y–C contact at a bonding distance (2.60 Å) and 1 further Y–H contact at a bonding distance (2.30 Å).", "ωB97M-V": 11.33, "PBE0-D3(BJ)": 11.23, "r²SCAN-D4": 11.27, "B2GP-PLYP-D3(BJ)": 11.34, "CCSD(T)": 11.37}, {"member": "e⁻ + La(vinyl)Cl2 → La(vinyl)Cl⁺ + Cl + 2 e⁻", "note": "La(vinyl)Cl2 has 1 further La–C contact at a bonding distance (2.80 Å) and 1 further La–H contact at a bonding distance (2.48 Å).", "ωB97M-V": 10.74, "PBE0-D3(BJ)": 10.66, "r²SCAN-D4": 10.68, "B2GP-PLYP-D3(BJ)": 10.75, "CCSD(T)": 10.7}, {"member": "e⁻ + B(vinyl)Cl2 → B(vinyl)Cl⁺ + Cl + 2 e⁻", "ωB97M-V": 11.81, "PBE0-D3(BJ)": 11.88, "r²SCAN-D4": 11.86, "B2GP-PLYP-D3(BJ)": 11.76, "CCSD(T)": 11.88}, {"member": "e⁻ + Al(vinyl)Cl2 → Al(vinyl)Cl⁺ + Cl + 2 e⁻", "ωB97M-V": 12.05, "PBE0-D3(BJ)": 12.04, "r²SCAN-D4": 12.14, "B2GP-PLYP-D3(BJ)": 12.01, "CCSD(T)": 12.13}, {"member": "e⁻ + Si(vinyl)Cl2 → Si(vinyl)Cl⁺ + Cl + 2 e⁻", "ωB97M-V": 11.66, "PBE0-D3(BJ)": 11.75, "r²SCAN-D4": 11.79, "B2GP-PLYP-D3(BJ)": 11.65, "CCSD(T)": 11.76}, {"member": "e⁻ + Sb(vinyl)Cl2 → Sb(vinyl)Cl⁺ + Cl + 2 e⁻", "ωB97M-V": 11.13, "PBE0-D3(BJ)": 11.11, "r²SCAN-D4": 11.16, "B2GP-PLYP-D3(BJ)": 11.04, "CCSD(T)": 11.12}], "agreement": {"margin": 0.05, "all methods": {"on_each_member's_sign": {"agree": 7, "disagree": 0}, "on_each_pair's_order": {"agree": 20, "disagree": 0, "too_close_to_tell": 1}}, "PBE0-D3(BJ) against ωB97M-V": {"on_each_member's_sign": {"agree": 7, "disagree": 0}, "on_each_pair's_order": {"agree": 21, "disagree": 0}, "mean_difference": -0.0157, "mean_absolute_difference_as_percent_of_the_mean_size": 0.5, "mean_absolute_difference_in_changes_between_members_as_percent_of_their_mean_size": 16.4}, "r²SCAN-D4 against ωB97M-V": {"on_each_member's_sign": {"agree": 7, "disagree": 0}, "on_each_pair's_order": {"agree": 21, "disagree": 0}, "mean_difference": 0.0214, "mean_absolute_difference_as_percent_of_the_mean_size": 0.6, "mean_absolute_difference_in_changes_between_members_as_percent_of_their_mean_size": 16.9}, "B2GP-PLYP-D3(BJ) against ωB97M-V": {"on_each_member's_sign": {"agree": 7, "disagree": 0}, "on_each_pair's_order": {"agree": 20, "disagree": 0, "too_close_to_tell": 1}, "mean_difference": -0.0157, "mean_absolute_difference_as_percent_of_the_mean_size": 0.3, "mean_absolute_difference_in_changes_between_members_as_percent_of_their_mean_size": 11.0}, "CCSD(T) against ωB97M-V": {"on_each_member's_sign": {"agree": 7, "disagree": 0}, "on_each_pair's_order": {"agree": 20, "disagree": 0, "too_close_to_tell": 1}, "mean_difference": 0.0529, "mean_absolute_difference_as_percent_of_the_mean_size": 0.6, "mean_absolute_difference_in_changes_between_members_as_percent_of_their_mean_size": 13.7}}}, {"quantity": "the threshold at 0 K of dissociative attachment, with the electron on what remains, in eV", "methods_and_checks": ["A threshold is the least energy that an electron has to bring for the parts at rest, with no barrier or resonance calculated, and a negative one means that the step gives out energy. Single points in PySCF, in a triple-zeta basis with diffuse functions (quadruple zeta for CCSD(T)), on ωB97X-D3(BJ) structures, with a shared spin–orbit shift and, unless the value is vertical, zero-point energy. A member may never have been made. Each ion has the lowest form that any start reached. Other isomers weren't searched for, and may lie lower. Thresholds of attachment aren't checked against measurements."], "members": [{"member": "e⁻ + Sc(vinyl)Cl2 → Sc(vinyl)Cl⁻ + Cl", "note": "Sc(vinyl)Cl2 has 1 further Sc–C contact at a bonding distance (2.43 Å) and 1 further Sc–H contact at a bonding distance (2.16 Å). In the reference determinant of CCSD(T), Sc(vinyl)Cl⁻ is a mixture of spins (⟨S²⟩ is 0.62, against 0.00 for a pure singlet), which makes CCSD(T) less sure.", "ωB97M-V": 4.34, "PBE0-D3(BJ)": 4.34, "r²SCAN-D4": 4.41, "B2GP-PLYP-D3(BJ)": 4.41, "CCSD(T)": 4.39}, {"member": "e⁻ + Y(vinyl)Cl2 → Y(vinyl)Cl⁻ + Cl", "note": "Y(vinyl)Cl2 has 1 further Y–C contact at a bonding distance (2.60 Å) and 1 further Y–H contact at a bonding distance (2.30 Å).", "ωB97M-V": 4.35, "PBE0-D3(BJ)": 4.37, "r²SCAN-D4": 4.56, "B2GP-PLYP-D3(BJ)": 4.32, "CCSD(T)": 4.13}, {"member": "e⁻ + La(vinyl)Cl2 → La(vinyl)Cl⁻ + Cl", "note": "La(vinyl)Cl2 has 1 further La–C contact at a bonding distance (2.80 Å) and 1 further La–H contact at a bonding distance (2.48 Å). In the reference determinant of CCSD(T), La(vinyl)Cl⁻ is a mixture of spins (⟨S²⟩ is 0.53, against 0.00 for a pure singlet), which makes CCSD(T) less sure.", "ωB97M-V": 4.49, "PBE0-D3(BJ)": 4.48, "r²SCAN-D4": 4.37, "B2GP-PLYP-D3(BJ)": 4.41, "CCSD(T)": 4.23}, {"member": "e⁻ + B(vinyl)Cl2 → B(vinyl)Cl⁻ + Cl", "note": "The methods disagree on the spin of B(vinyl)Cl⁻: the triplet is lower in PBE0-D3(BJ) and r²SCAN-D4, by up to 0.35 eV. The relaxed B(vinyl)Cl⁻ is taken as the singlet in every method.", "ωB97M-V": 4.5, "PBE0-D3(BJ)": 4.57, "r²SCAN-D4": 4.56, "B2GP-PLYP-D3(BJ)": 4.53, "CCSD(T)": 4.38}, {"member": "e⁻ + Al(vinyl)Cl2 → Al(vinyl)Cl⁻ + Cl", "ωB97M-V": 3.45, "PBE0-D3(BJ)": 3.43, "r²SCAN-D4": 3.58, "B2GP-PLYP-D3(BJ)": 3.48, "CCSD(T)": 3.41}, {"member": "e⁻ + Si(vinyl)Cl2 → Si(vinyl)Cl⁻ + Cl", "ωB97M-V": 2.11, "PBE0-D3(BJ)": 2.15, "r²SCAN-D4": 2.18, "B2GP-PLYP-D3(BJ)": 2.17, "CCSD(T)": 2.07}, {"member": "e⁻ + Sb(vinyl)Cl2 → Sb(vinyl)Cl⁻ + Cl", "ωB97M-V": 1.75, "PBE0-D3(BJ)": 1.77, "r²SCAN-D4": 1.77, "B2GP-PLYP-D3(BJ)": 1.75, "CCSD(T)": 1.71}], "agreement": {"margin": 0.05, "all methods": {"on_each_member's_sign": {"agree": 7, "disagree": 0}, "on_each_pair's_order": {"agree": 15, "disagree": 3, "too_close_to_tell": 3}}, "PBE0-D3(BJ) against ωB97M-V": {"on_each_member's_sign": {"agree": 7, "disagree": 0}, "on_each_pair's_order": {"agree": 19, "disagree": 0, "too_close_to_tell": 2}, "mean_difference": 0.0171, "mean_absolute_difference_as_percent_of_the_mean_size": 0.7, "mean_absolute_difference_in_changes_between_members_as_percent_of_their_mean_size": 2.8}, "r²SCAN-D4 against ωB97M-V": {"on_each_member's_sign": {"agree": 7, "disagree": 0}, "on_each_pair's_order": {"agree": 16, "disagree": 1, "too_close_to_tell": 4}, "mean_difference": 0.0629, "mean_absolute_difference_as_percent_of_the_mean_size": 2.7, "mean_absolute_difference_in_changes_between_members_as_percent_of_their_mean_size": 8.8}, "B2GP-PLYP-D3(BJ) against ωB97M-V": {"on_each_member's_sign": {"agree": 7, "disagree": 0}, "on_each_pair's_order": {"agree": 18, "disagree": 0, "too_close_to_tell": 3}, "mean_difference": 0.0114, "mean_absolute_difference_as_percent_of_the_mean_size": 1.2, "mean_absolute_difference_in_changes_between_members_as_percent_of_their_mean_size": 4.7}, "CCSD(T) against ωB97M-V": {"on_each_member's_sign": {"agree": 7, "disagree": 0}, "on_each_pair's_order": {"agree": 17, "disagree": 1, "too_close_to_tell": 3}, "mean_difference": -0.0957, "mean_absolute_difference_as_percent_of_the_mean_size": 3.1, "mean_absolute_difference_in_changes_between_members_as_percent_of_their_mean_size": 9.8}}}]}